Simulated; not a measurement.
{"formula": "Y2Rh3Sb", "space_group": "P6_3/mmc", "property": "optical response and colour of a metal", "method": {"name": "r²SCAN", "program": "dft", "known_error": "In our tests on 21 metals, its reflectance near 633 nm missed the measured one by 4 percentage points in the median, but by 19 to 28 in copper, TiN and AuAl₂, and in an earlier test by 38 in VN."}, "notes": ["The spectrum is that of independent particles, without local fields or spin–orbit coupling. The free electrons' damping isn't calculated, but taken as 0.1 eV. The transitions between bands are smeared by 0.1 eV, and their lifetimes, which would smooth peaks and dips, are left out.", "A reflectance is a flat surface's at normal incidence, and the colour is that of its mirror reflection in daylight. They and ε are means over polarisations. The film is free-standing and has that mean ε, and the sunlight is AM1.5G. The sphere is far smaller than the wavelength, and a value for a range is a mean over photon energy. The dip is the lowest clear local minimum from 390 to 750 nm, and its place is only rough.", "The lowest plasmon is taken as the first energy at which ε₁ rises through zero with an ε₂ under 2, or under 5 if that zero is sharp. The strongest peak of energy loss can lie far higher. Over 8 eV ε₁ often grazes zero, so the plasmon can be many eV wide, and another zero could have counted. Its energy hasn't been tested against measurement."], "values": {"unscreened_plasma_energy_of_free_electrons_eV": 2.64, "least_unscreened_plasma_energy_over_polarisations_eV": 2.05, "polarisation_of_plasmon_and_onset": "along c", "lowest_plasmon_eV": 15.15, "interband_onset_eV": null, "reflectance_percent": {"450 nm": 54, "550 nm": 60, "633 nm": 57, "650 nm": 57}, "permittivity_at_633_nm": {"ε1": 2.8, "ε2": 27}, "dip_in_reflectance": {"wavelength_nm": 740, "reflectance_percent": 54}, "interband_ε2": {"0.5 eV": 79, "0.75 eV": 37, "1 eV": 32, "1.25 eV": 27, "1.5 eV": 25, "2 eV": 27, "3 eV": 14, "5 eV": 8.3}, "colour_CIELAB": {"L*": 81, "a*": -3, "b*": 4, "C*": 5}, "sunlight_absorbed_by_an_opaque_piece_percent": 42, "daylight_through_a_10_nm_film_percent": 18, "width_of_hyperbolic_range_eV": 0.0, "absorption_of_a_small_sphere_in_water_um2_per_um3": {"400 to 700 nm": 14, "700 to 1350 nm": 4.5}, "mean_interband_ε2_from_800_to_2500_nm": 35}, "structure": {"cell": {"a": 5.602, "c": 8.326}, "sites": [["Y", "4f", "1/3", "2/3", 0.0625], ["Rh", "6h", 0.8269, 0.6538, 0.25], ["Sb", "2a", 0, 0, 0]], "relaxed_in": "r²SCAN", "starting_structure": "a calculated one from the Alexandria database"}, "ground_state": {"method": "r²SCAN", "program": "dft", "energy_above_hull_meV_per_atom": 36, "magnetic_order": "none"}, "notes_on_the_results": {"notes": ["The free electrons' plasma energy is 2.64 eV (2.0 across c and 3.5 along c). The plasmon is given for light polarised along c, where the crystal conducts best. That polarisation's ε₁ first rises through zero at 1.63 eV, but with an ε₂ of 23 that is too damped to count as a plasmon. The lowest zero that is sharp, or has little loss, is the plasmon at 15.15 eV.", "For light polarised along c, the ε₂ of the transitions between bands is already over 1 at 0.3 eV, the lowest energy that is looked at, so no onset is given. A clear window, in which it stays under 1 just above the plasmon, is looked for only where the plasmon lies under 5 eV.", "At 633 nm, by axis, ε is 5.8 + 26i across c and −3.1 + 29i along c. Depending on the polarisation, it reflects 55% across c and 62% along c, a contrast of 7 points.", "The absorption of a small sphere of it in water has no strong, clear peak between 0.5 and 5 eV, but rises to 59 μm² per μm³ by 5 eV. The sphere's plasmon needs ε₁ near −3.5 and a small ε₂.", "From 5.87 eV to 7.54 eV, ε₁ is negative for one polarisation and positive for another, and that is the widest of several such stretches. But to count as hyperbolic it has to be larger in size than ε₂ in both, and no such range is 0.05 eV wide. Within that stretch it comes nearest at 7.32 eV, where ε is 1.2 + 5.6i across c and −1.4 + 3.9i along c."]}, "run_times": {"this_property": ["r²SCAN single point with independent-particle optics (12 atoms, 384 k-points, 205 bands, k·p interpolation between the k-points): 2.9 min on 4 vCPUs (AMD EPYC)."]}}